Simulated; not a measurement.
{"fragment": "CH3CH", "formula": "C2H4", "face": "CoSi(100)", "about": "Part of a network of reactions for the thermal atomic layer deposition of CoSi on itself. The slab was cut from the crystal at rev-vdW-DF2's lattice (a = 4.419 Å), and is 7.5 Å thick, with its lowest 50% of atoms held and Co and Si outermost. In rev-vdW-DF2 it had the lowest surface energy, by only 1 to 3%, of 29 endings of 6 low-index faces that aren't polar, each in its smallest cell, at chemical potentials midway between those of the film's equilibria with its two neighbouring solids. In rev-vdW-DF2's tests of this slab with Cl, CO and an adatom, a finer k-mesh than the energies' moved an energy of adsorption by up to 0.008 eV (0.5%), a wider cell (where the site was the same) by 0.005 eV (0.3%), and more held layers by 0.01 eV (0.7%), where the percentages are of those energies' mean size. The clean slab has no moment in rev-vdW-DF2, but r²SCAN+rVV10 has a magnetic state that is 20 meV an atom lower, which isn't used.", "method": "Plane-wave PAW DFT. rev-vdW-DF2 made the structures and vibrations, from starts that learned potentials proposed, and r²SCAN+rVV10, optB88-vdW and RPBE are single points on those structures. optB88-vdW is close kin to rev-vdW-DF2, so their agreement shows little, and RPBE has no dispersion, so it binds large fragments too weakly. A star marks what is adsorbed. Each fragment is alone in its cell on a clean face, where a film that grows is crowded and rough. Energies are electronic, with no zero-point energy unless they say so. The slab is Co48Si48, with its lowest 48 atoms held, in a cell of 1.17 nm² by 25 Å, with a dipole correction. Its k-mesh is 2×2 shifted for structures and 3×3 for energies, which are extrapolated from a Gaussian smearing of 0.2 eV. Each energy had a search for lower electronic states. rev-vdW-DF2's also tested for a magnet, and the other methods have spin only where it found one. Free molecules and solids were relaxed in rev-vdW-DF2 too, in cells and meshes of their own, and each method has one cutoff for them and the slab. Atoms count as bonded within 1.22 times the sum of their covalent radii plus 0.1 Å, and hollows of different stacking aren't told apart. Wavenumbers are with the slab held still, so by the reduced mass the stretch of a bond to one of its atoms is too low, by up to about half where that atom is much the lighter.", "search": "The learned potential PET-MAD relaxed 40 starts, which were made by docking it at random sites. It then tried 16 changes to the lowest. Another learned potential relaxed 96 more starts. DFT relaxed 5 of the proposed structures.", "known_errors": ["Against 9 binding energies of H, O and small molecules on Ru, Rh and Ir, derived from measurements, the mean absolute error was 0.33 eV (29% of the mean size) in rev-vdW-DF2, 0.49 (43%) in r²SCAN+rVV10, 0.33 (29%) in optB88-vdW and 0.29 (25%) in RPBE. In rev-vdW-DF2, all of them were too strong. RPBE's error is mostly that of NH₃ and two alkanes, which it binds too weakly or not at all. In rev-vdW-DF2, 7 differences between them of over 0.2 eV (0.61 on average) were 25% off, and 100% had the right sign. So rev-vdW-DF2 missed our pass mark (0.2 eV and 25%, with differences under 50% off and 85% right in sign). Trends between faces are barely tested. No measured case had a halogen, a precursor or a large ligand, or was on Mo or a compound.", "A random 75 early fragments were searched again, about three times as hard and from another seed. In rev-vdW-DF2 that found a state over 0.1 eV lower (3% of a mean formation energy) in 6 of them, by at most 0.8 eV. The larger ones among them had had about 50 to 65 starts on PET-MAD, where later ones have 112."], "first_starts_that_became_something_else_on_PET-MAD": {"C2H4*": 1}, "formation_energy_eV": {"reaction": "2 CH4(g) → CH3CH* + 2 H2(g)", "rev-vdW-DF2": 1.28, "r²SCAN+rVV10": 1.29, "optB88-vdW": 1.32, "RPBE": 2.06, "range": "0.78 eV, 52% of their mean size (0.04 eV without RPBE)", "signs": "agree"}, "in_rev-vdW-DF2": {"bonded": "C to 1 Co and 1 Si; C to 1 Co; H to 1 Co", "bonds_to_the_slab_Å": {"C1–Si(s)": [1.86], "C1–Co(s)": [2.02], "C3–Co(s)": [2.23], "H6–Co(s)": [1.74]}, "own_bonds_Å": {"C1–H2": 1.1, "C1–C3": 1.48, "C3–H4": 1.1, "C3–H5": 1.1, "C3–H6": 1.19}, "bader_charge_e": -0.79, "bader_charges_e": {"C1": -0.85, "H2": 0.04, "C3": -0.04, "H4": 0.04, "H5": 0.04, "H6": -0.02}, "work_function_eV": {"clean": 4.79, "with_it": 4.4}, "d_band_centre_of_the_bonded_atoms_when_clean_eV": -1.05, "largest_move_of_a_slab_atom_Å": 0.2, "wavenumbers_cm-1": "133 211 308 351 426 561 784 944 985 1062 1179 1272 1397 1528 2112 2948 2995 3024", "poses_and_their_eV_above_it_on_the_structures_mesh": [["C to 1 Co and 1 Si; C to 1 Co; H to 1 Co", 0.0], ["C to 1 Co and 1 Si; C to 1 Co; H to 1 Co", 0.04], ["C to 1 Co and 1 Si", 0.11], ["C to 1 Co and 1 Si", 0.17]], "structure_Å": "C1 0.00 0.00 1.47; H2 -0.89 -0.48 1.89; C3 0.51 1.18 2.21; H4 -0.03 1.39 3.14; H5 1.60 1.20 2.35; H6 0.34 2.19 1.60; Si(s) 0.95 -0.83 0.10; Co(s) -0.17 1.47 0.10"}, "run_times": ["a search for a fragment's poses with the learned potential PET-MAD (102 atoms): 283 s on 16 vCPUs (AMD EPYC).", "relaxations with a learned potential, and not DFT (102 atoms): 10 s on one shared H100.", "rev-vdW-DF2 relaxation of a slab, 6 runs (96 to 102 atoms): 26 to 137 s each on 16 vCPUs (AMD EPYC).", "rev-vdW-DF2 single point on a slab, with a search for lower electronic states, 3 runs (96 to 102 atoms): 18 to 572 s each on 16 vCPUs (AMD EPYC).", "r²SCAN+rVV10 single point on a slab, with a search for lower electronic states, 2 runs (96 to 102 atoms): 173 to 225 s each on 16 vCPUs (AMD EPYC).", "optB88-vdW single point on a slab, with a search for lower electronic states, 2 runs (96 to 102 atoms): 42 to 55 s each on 16 vCPUs (AMD EPYC).", "RPBE single point on a slab, with a search for lower electronic states, 2 runs (96 to 102 atoms): 36 to 62 s each on 16 vCPUs (AMD EPYC).", "rev-vdW-DF2 force constants of an adsorbate by finite differences in the DFT code (102 atoms): 916 s on 16 vCPUs (AMD EPYC)."]}